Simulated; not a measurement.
{"formula": "BeSeO4·4H2O", "space_group": "Cmce", "property": "refractive index and optical absorption", "method": {"name": "r²SCAN+rVV10 by independent particles, moved to HSE06's gap, without excitons, local fields, phonons or spin–orbit coupling", "program": "dft", "known_error": "In our tests on three crystals of molecules or rare-gas atoms the refractive index was 6 to 9% too high, partly because their relaxed cells are denser than the measured ones."}, "notes": ["The onsets rest on HSE06's gap, which is too narrow in such crystals, and leave out excitons, which lower a real edge and so take back much of that error, or reverse it. In our two tests, that gap lay 0.3 and 0.4 eV above the measured edge of absorption.", "The remaining notes are on the crystal's structure and ground state.", "In a crystal of molecules, the gap in r²SCAN+rVV10 was typically 35 to 45% narrower than by G₀W₀ in our tests."], "structure": {"cell": {"a": 12.099, "b": 11.337, "c": 10.346}, "sites": [["Be", "8f", 0, 0.252, 0.2256], ["H", "16g", 0.0668, 0.073, 0.1499], ["H", "16g", 0.0669, 0.1245, 0.5735], ["H", "16g", 0.1411, 0.155, 0.8295], ["H", "16g", 0.1462, 0.2059, 0.3618], ["Se", "8d", 0.2456, 0, 0], ["O", "8f", 0, 0.1229, 0.1627], ["O", "8f", 0, 0.136, 0.628], ["O", "16g", 0.1162, 0.2345, 0.8017], ["O", "16g", 0.1677, 0.0173, 0.8708], ["O", "16g", 0.1763, 0.1178, 0.4839]], "relaxed_in": "r²SCAN+rVV10", "starting_structure": "a calculated one from the Materials Project"}, "values": {"refractive_index_at_long_wavelengths": 1.51, "electronic_permittivity": 2.29, "refractive_index_at_589_nm": 1.52, "refractive_index_at_589_nm_by_polarisation": {"along a": 1.53, "along b": 1.53, "along c": 1.51}, "birefringence_at_long_wavelengths": 0.027, "birefringence_at_589_nm": 0.027, "abbe_number": 66, "onset_of_direct_absorption_at_1_per_μm_eV": 7.13, "onset_above_band_gap_eV": 0.79, "onset_of_direct_absorption_at_10_per_μm_eV": 7.7, "direct_absorption_at_589_nm_per_μm": 0, "efficiency_of_an_ideal_solar_cell_0.5_μm_thick_by_direct_absorption_percent": 0.0}, "measured": ["Measured on BeSeO4(H2O)4 (orthorhombic): refractive index 1.5007 (single crystal, at 589 nm, middle principal value).", "Measured on BeSeO4(H2O)4 (orthorhombic): refractive index 1.5101 (single crystal, at 486 nm, greatest principal value).", "Measured on BeSeO4(H2O)4 (orthorhombic): refractive index 1.5084 (single crystal, at 486 nm, middle principal value).", "Measured on BeSeO4(H2O)4 (orthorhombic): refractive index 1.4664 (single crystal, at 589 nm, least principal value).", "Measured on BeSeO4(H2O)4 (orthorhombic): refractive index 1.4639 (single crystal, at 656 nm, least principal value)."], "ground_state": {"method": "r²SCAN+rVV10", "program": "dft", "energy_above_hull_meV_per_atom": 0, "magnetic_order": "none"}, "notes_on_the_results": {"notes": ["Every transition is moved up by 1.41 eV, which makes the least direct gap 6.34 eV, as in HSE06. That is also its band gap.", "The transition across r²SCAN+rVV10's least direct gap, at Γ, is forbidden or nearly so: its Kane energy 2|p|²/m is under 0.01 eV. The first transition at that point whose mean Kane energy is 1 eV or more lies 1.12 eV higher.", "Direct absorption that is under 1 per μm, but can still matter in a thick piece, begins at the least direct gap of 6.34 eV.", "Some polarisation reaches 1 per μm at 7.04 eV, and at 7.25 eV all of them do, a spread of 0.20 eV. By axis, it is first reached at 7.14 eV along a, 7.25 eV along b and 7.04 eV along c.", "Up to 13 eV, the mean ε₂, smoothed by 0.1 eV, has peaks of 2.5 at 8.5 eV, 2.4 at 10.6 eV and 2.4 at 11.6 eV."]}, "run_times": {"this_property": ["HSE06 single point with band energies (72 atoms, 8 k-points, bands at 3 k-points): 42 s on 32 vCPUs (Intel Xeon).", "r²SCAN+rVV10 single point with independent-particle optics (72 atoms, 32 k-points, 321 bands, k·p interpolation between the k-points): 48 s on 16 vCPUs (AMD EPYC).", "r²SCAN+rVV10 single point with independent-particle optics (72 atoms, 32 k-points, 1 k-point for the optics, 117 empty bands): 33 s on 16 vCPUs (AMD EPYC).", "Together these used 44 vCPU-minutes."]}}